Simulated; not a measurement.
{"formula": "PtHg2", "space_group": "P4/mmm", "property": "the elastic constants, and the bulk, shear and Young's moduli, in HSE06", "method": {"name": "small strains in HSE06, starting from the crystal as relaxed in HSE06", "program": "dft", "run_in": "HSE06", "as_run": ["The DFT code strained the relaxed crystal in HSE06. Its stresses are corrected for a coarse k-mesh by runs of r²SCAN. r²SCAN has next to no gap there, so a second coarse mesh checks that correction."], "by_quantity": ["bulk modulus: HSE06, Hill's mean"], "in_general": "The crystal is relaxed in HSE06, with D3 dispersion if its ground state is in HSE06+D3 or has layers, chains or molecules, and strained slightly along each independent direction, in its magnetic order. Each cell's atoms are relaxed on a coarse k-mesh, and r²SCAN's change of stress on a fine one corrects for that, except in magnetic, correlated or nearly gapless insulators. The moduli are Hill's means at 0 K. The DFT code relaxes the crystal and each strained cell's atoms, and gives the stresses. Our own scripts combine them and fit the constants."}, "caution": "Some of these results are doubtful; see the notes after them.", "structure": {"cell": {"a": 4.759, "c": 2.956}, "sites": [["Pt", "1a", 0, 0, 0], ["Hg", "2e", 0, 0.5, 0.5]], "relaxed_in": "HSE06", "starting_structure": "a measured one from the Crystallography Open Database"}, "values": {"bulk_modulus_in_HSE06_in_GPa": 99, "shear_modulus_in_HSE06_in_GPa": 32, "Young's_modulus_in_HSE06_in_GPa": 88}, "notes_on_the_results": {"notes": ["The DFT code strained the relaxed crystal in HSE06. Its stresses are corrected for a coarse k-mesh by runs of r²SCAN. r²SCAN has next to no gap there, so a second coarse mesh checks that correction.", "Elastic constants in GPa (atoms relaxed under strains of about 2%, x along a and y in the plane of a and b): C₁₁ = 159, C₁₂ = 38.9, C₁₃ = 77.1, C₃₃ = 211, C₄₄ = 33.9, C₆₆ = 11.0.", "A polycrystal, by Hill's mean: bulk modulus 98.8 GPa, shear modulus 32.5 GPa, Young's modulus 87.8 GPa, Poisson's ratio 0.35. The crystal is so anisotropic that the mean is only a rough guide, since Reuss's and Voigt's bounds put the shear modulus between 26.8 and 38.2 GPa.", "With 512 k-points on the coarse mesh in place of 539, the bulk and shear moduli are 98.9 and 32.5 GPa, and single strains' stiffnesses move by up to 5%.", "Held at HSE06's lattice and not its own, and with its atoms relaxed, r²SCAN gives a bulk modulus of 100 GPa and a shear modulus of 28.9 GPa."], "on_the_method": {"caveats": ["With 512 k-points on the coarse mesh in place of 539, the bulk and shear moduli are 98.9 and 32.5 GPa, and single strains' stiffnesses move by up to 5%."]}}, "run_times": {"this_calculation": ["r²SCAN relaxation in a fixed cell for the elastic constants, 5 runs (3 atoms, 6,400 k-points, 1 step): 7 to 42 s each on 16 vCPUs, summing to 1.9 min.", "HSE06 relaxation in a fixed cell for the elastic constants, 4 runs (3 atoms, 539 k-points, 1 step): 40 to 77 s each on 16 vCPUs (AMD EPYC), summing to 3.4 min.", "r²SCAN single point for the elastic constants, 8 runs (3 atoms): from 3 s (512 k-points) to 14 s (539 k-points) on 4 vCPUs, summing to 50 s.", "r²SCAN single point for the elastic constants, 4 runs (3 atoms, 6,400 k-points): 8 to 31 s each on 16 vCPUs, summing to 66 s.", "HSE06 single point for the elastic constants, 4 runs (3 atoms, 512 k-points): 28 to 55 s each on 16 vCPUs (AMD EPYC), summing to 2.8 min.", "Together these used 2.5 vCPU-hours."]}}